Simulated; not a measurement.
{"formula": "SrTa2O6", "space_group": "Pnma", "property": "the gap in a hybrid whose share of exact exchange follows the crystal's screening", "method": {"name": "a dielectric-dependent hybrid, starting from the crystal as relaxed in r²SCAN", "program": "dft", "run_in": "DD-r²SCANH with spin–orbit coupling", "in_general": "DD-r²SCANH is r²SCAN with a share 1/ε∞ of exact exchange at every range. Elements beyond Ni bring spin–orbit coupling, except beside some lanthanides. Zero-point motion, narrowing wide gaps by up to 1 eV, is omitted. Allowing for both, over 39 solids (Riemelmoser et al., 2026, Nat. Commun. 17, 8323) its mean error was 0.1 eV for gaps under 4.5 eV and 0.4 above. HSE06 rivals it only below 2 eV. The DFT code gives the permittivity and the levels, and our own scripts find the band edges among them.", "caveats": ["This hybrid has no fitted number, but its authors chose r²SCAN as its base by agreement with measured band gaps, and this crystal may have been among those compared."]}, "notes": ["The DFT code calculated the crystal as relaxed in r²SCAN, with no atom moved, in the dielectric-dependent hybrid DD-r²SCANH, which here is r²SCAN with 22.4% exact exchange at every range."], "structure": {"cell": {"a": 11.044, "b": 7.638, "c": 5.625}, "sites": [["Sr", "4c", 0.0394, 0.25, 0.0378], ["Ta", "8d", 0.1426, 0.5043, 0.5354], ["O", "4c", 0.1461, 0.25, 0.4695], ["O", "4c", 0.3702, 0.25, 0.1384], ["O", "8d", 0.0242, 0.5337, 0.2819], ["O", "8d", 0.2134, 0.0489, 0.859]], "relaxed_in": "r²SCAN", "starting_structure": "a measured one from the Crystallography Open Database"}, "values": {"band_gap_by_DD-r²SCANH_in_eV": 5.7, "excess_of_the_least_direct_gap_over_the_band_gap_by_DD-r²SCANH_in_eV": 0, "electronic_permittivity_by_r²SCAN": 4.47}, "notes_on_the_results": {"notes": ["That share is the inverse of the electronic permittivity, which by perturbation theory in r²SCAN is 4.47, the mean of the principal values 4.07, 4.47 and 4.87.", "Band gap in DD-r²SCANH, with spin–orbit coupling: 5.70 eV, direct, at Γ. Without the coupling the band gap is 5.72 eV. The change that the coupling makes was found on a coarser k-mesh."]}, "run_times": {"this_calculation": ["r²SCAN DFPT permittivity and Born charges with their ground state (36 atoms, 24 k-points, further k-points of its own for the field's response): 36 s on 16 vCPUs (AMD EPYC).", "r²SCAN-based global hybrid single point with band energies, 2 runs (36 atoms, bands at 6 k-points): 2.5 min (12 k-points) and 3.2 min (18 k-points) on 16 vCPUs (AMD EPYC).", "r²SCAN+SOC single point with band energies (36 atoms, 18 k-points, with a search for the band edges over many further k-points): 27 s on 16 vCPUs (AMD EPYC).", "r²SCAN-based global hybrid+SOC single point (36 atoms, 12 k-points): 10 min on 32 vCPUs (AMD EPYC).", "Together these used 7.2 vCPU-hours."]}}